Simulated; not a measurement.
{"formula": "Fe2Pt5Al", "space_group": "Pbam", "property": "Bader charges", "method": {"name": "r²SCAN, with Bader's analysis of the density", "program": "our DFT code", "known_error": "In our tests on over 100 crystals, our DFT code's and VASP's mean charges of an element differed by 0.01 e in the median, and by about 0.3 e at most, in perchlorates, where our DFT code's match a calculation with all the electrons."}, "notes": ["Sites are numbered by element in the order of the structure's list, and are given only where an element's atoms differ by 0.05 e or more.", "A Bader charge is not an oxidation state: in a salt it's usually smaller, and in an alloy it also counts how the atoms share the space.", "Our own script averages the atoms' charges, and gives any maximum of the density on a bond between two like atoms of a non-metal or metalloid to those atoms.", "Electrons between the atoms, as in an electride, count as an atom's unless the density has a maximum there.", "The values leave out spin–orbit coupling.", "The remaining notes are on the crystal's structure and ground state.", "r²SCAN puts the magnetic metals Cr, Fe and Co too low in energy beside many of their compounds, so one that has been made can seem unstable, most of all where that element is among its competing phases.", "A non-collinear magnetic order, of which none was calculated, may be lower.", "r²SCAN can give a metal moments that are too large, or that the real one lacks, and can choose the wrong order."], "structure": {"cell": {"a": 5.418, "b": 10.688, "c": 3.987}, "sites": [["Fe", "4g", 0.1925, 0.1386, 0], ["Pt", "2b", 0, 0, 0.5], ["Pt", "4g", 0.2013, 0.3926, 0], ["Pt", "4h", 0.0565, 0.7394, 0.5], ["Al", "2d", 0, 0.5, 0.5]], "relaxed_in": "r²SCAN", "starting_structure": "a calculated one from the Alexandria database"}, "values": {"mean_charges_e": {"Fe": 0.96, "Pt": -0.83, "Al": 2.21}, "charges_of_unlike_sites_e": {"Pt1": -0.77, "Pt2": -0.97, "Pt3": -0.7}, "mean_basin_volumes_Å3": {"Fe": 9.6, "Pt": 18.3, "Al": 4.6}}, "ground_state": {"method": "r²SCAN", "program": "our DFT code", "energy_above_hull_meV_per_atom": 10, "magnetic_order": "antiferromagnetic"}, "run_times": {"this_property": ["Our DFT code, r²SCAN single point with Bader charges (32 atoms, 240 k-points, spin-polarised): 2.4 min on 16 vCPUs (Intel Xeon)."]}}